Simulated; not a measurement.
{"series": "Ions by the loss of F from the trifluoromethyl compounds CF3X, in the gas", "what_changes": "the group X", "about": "These values are gathered from the members' own records, and the series may have further members that aren't given here. A pair of members is compared in the methods that have both. The methods disagree on it if two put it in opposite orders, each by more than any stated margin, and it's otherwise too close to tell if one is within that margin. Signs are counted likewise. A percentage is null where the mean size is within the margin. Agreement between methods doesn't show that they're right.", "quantities": [{"quantity": "the threshold at 0 K of dissociative attachment, with the electron on what is lost, in eV"}, {"quantity": "the threshold at 0 K of dissociative ionisation, in eV", "methods_and_checks": ["A threshold is the least energy that an electron has to bring for the parts at rest, with no barrier or resonance calculated, and a negative one means that the step gives out energy. Single points in PySCF, in a triple-zeta basis with diffuse functions (quadruple zeta for CCSD(T)), on ωB97X-D3(BJ) structures, with a shared spin–orbit shift and, unless the value is vertical, zero-point energy. A member may never have been made. Each ion has the lowest form that any start reached. Other isomers weren't searched for, and may lie lower. The check that follows covers only the members that are marked as within it. On 16 measured thresholds of dissociative ionisation (of halomethanes, three hydrides and three carbonyls), ωB97M-V is off by a mean of 0.25 eV (2.1%), which passes the limit of 3% that was set beforehand, as do its trends."], "members": [{"member": "e⁻ + CHF3 → CHF2⁺ + F + 2 e⁻", "note": "It's within the check.", "ωB97M-V": 14.04, "PBE0-D3(BJ)": 14.07, "r²SCAN-D4": 14.1, "B2GP-PLYP-D3(BJ)": 14.02, "CCSD(T)": 14.1}, {"member": "e⁻ + CF4 → CF3⁺ + F + 2 e⁻", "note": "It's within the check.", "ωB97M-V": 14.51, "PBE0-D3(BJ)": 14.48, "r²SCAN-D4": 14.51, "B2GP-PLYP-D3(BJ)": 14.5, "CCSD(T)": 14.6}, {"member": "e⁻ + CF3Cl → CF2Cl⁺ + F + 2 e⁻", "note": "It's within the check.", "ωB97M-V": 13.67, "PBE0-D3(BJ)": 13.63, "r²SCAN-D4": 13.65, "B2GP-PLYP-D3(BJ)": 13.63, "CCSD(T)": 13.75}, {"member": "e⁻ + CF3Br → CF2Br⁺ + F + 2 e⁻", "note": "It's within the check.", "ωB97M-V": 13.51, "PBE0-D3(BJ)": 13.45, "r²SCAN-D4": 13.48, "B2GP-PLYP-D3(BJ)": 13.44, "CCSD(T)": 13.56}, {"member": "e⁻ + CF3I → CF2I⁺ + F + 2 e⁻", "note": "It's within the check.", "ωB97M-V": 13.19, "PBE0-D3(BJ)": 13.13, "r²SCAN-D4": 13.15, "B2GP-PLYP-D3(BJ)": 13.09, "CCSD(T)": 13.19}, {"member": "e⁻ + CH3CF3 → CH3CF2⁺ + F + 2 e⁻", "note": "It's within the check.", "ωB97M-V": 13.09, "PBE0-D3(BJ)": 13.04, "r²SCAN-D4": 13.07, "B2GP-PLYP-D3(BJ)": 13.08, "CCSD(T)": 13.21}, {"member": "e⁻ + C2F6 → C2F5⁺ + F + 2 e⁻", "note": "It's within the check.", "ωB97M-V": 14.52, "PBE0-D3(BJ)": 14.48, "r²SCAN-D4": 14.51, "B2GP-PLYP-D3(BJ)": 14.52, "CCSD(T)": 14.63}, {"member": "e⁻ + CF3CN → CF2CN⁺ + F + 2 e⁻", "note": "It's within the check.", "ωB97M-V": 14.46, "PBE0-D3(BJ)": 14.39, "r²SCAN-D4": 14.37, "B2GP-PLYP-D3(BJ)": 14.4, "CCSD(T)": 14.54}, {"member": "e⁻ + CF3COF → CF2CFO⁺ + F + 2 e⁻", "note": "It's within the check.", "ωB97M-V": 14.44, "PBE0-D3(BJ)": 14.42, "r²SCAN-D4": 14.43, "B2GP-PLYP-D3(BJ)": 14.42, "CCSD(T)": 14.52}, {"member": "e⁻ + CF3COF → CF3CO⁺ + F + 2 e⁻", "note": "It's within the check.", "ωB97M-V": 13.65, "PBE0-D3(BJ)": 13.74, "r²SCAN-D4": 13.79, "B2GP-PLYP-D3(BJ)": 13.58, "CCSD(T)": 13.6}, {"member": "e⁻ + CF3NO → CF2NO⁺ (much stretched) + F + 2 e⁻", "note": "CF2NO⁺ has 1 stretched or broken N–C bond (2.26 Å). Without the long bond, its pieces are ON (Hirshfeld charge +0.66) and CF2 (Hirshfeld charge +0.35). DFT tends to favour such a sharing of the charge falsely. The methods disagree on the spin of CF2NO⁺: the triplet is lower in PBE0-D3(BJ) and r²SCAN-D4, by up to 0.06 eV. The relaxed CF2NO⁺ is taken as the singlet in every method.", "ωB97M-V": 13.83, "PBE0-D3(BJ)": 13.9, "r²SCAN-D4": 13.77, "B2GP-PLYP-D3(BJ)": 13.75, "CCSD(T)": 13.91}, {"member": "e⁻ + CF3NF2 → NF2CF2⁺ + F + 2 e⁻", "note": "It's within the check.", "ωB97M-V": 14.03, "PBE0-D3(BJ)": 13.83, "r²SCAN-D4": 13.96, "B2GP-PLYP-D3(BJ)": 14.0, "CCSD(T)": 14.17}, {"member": "e⁻ + CF3OH → CF2OH⁺ + F + 2 e⁻", "note": "It's within the check.", "ωB97M-V": 13.18, "PBE0-D3(BJ)": 13.13, "r²SCAN-D4": 13.17, "B2GP-PLYP-D3(BJ)": 13.15, "CCSD(T)": 13.27}, {"member": "e⁻ + CF3SH → CF2SH⁺ + F + 2 e⁻", "ωB97M-V": 12.73, "PBE0-D3(BJ)": 12.66, "r²SCAN-D4": 12.67, "B2GP-PLYP-D3(BJ)": 12.65, "CCSD(T)": 12.79}, {"member": "e⁻ + CF3SF5 → SF4CF3⁺ (as loosely held pieces) + F + 2 e⁻", "note": "SF4CF3⁺ has 1 stretched or broken C–S bond (3.59 Å), 1 stretched or broken S–F bond (2.70 Å) and 1 new C–F contact at a bonding distance (1.37 Å). Without the long bonds, its pieces are CF4 (Hirshfeld charge +0.08) and SF3 (Hirshfeld charge +0.92). So this value isn't comparable with an intact ion's.", "ωB97M-V": 10.9, "PBE0-D3(BJ)": 11.02, "r²SCAN-D4": 11.28, "B2GP-PLYP-D3(BJ)": 10.85}, {"member": "e⁻ + CF3SF5 → SF5CF2⁺ + F + 2 e⁻", "ωB97M-V": 14.24, "PBE0-D3(BJ)": 14.22, "r²SCAN-D4": 14.28, "B2GP-PLYP-D3(BJ)": 14.24}], "agreement": {"margin": 0.05, "all methods": {"on_each_member's_sign": {"agree": 16, "disagree": 0}, "on_each_pair's_order": {"agree": 110, "disagree": 3, "too_close_to_tell": 7}}, "PBE0-D3(BJ) against ωB97M-V": {"on_each_member's_sign": {"agree": 16, "disagree": 0}, "on_each_pair's_order": {"agree": 113, "disagree": 1, "too_close_to_tell": 6}, "mean_difference": -0.025, "mean_absolute_difference_as_percent_of_the_mean_size": 0.5, "mean_absolute_difference_in_changes_between_members_as_percent_of_their_mean_size": 8.4}, "r²SCAN-D4 against ωB97M-V": {"on_each_member's_sign": {"agree": 16, "disagree": 0}, "on_each_pair's_order": {"agree": 113, "disagree": 0, "too_close_to_tell": 7}, "mean_difference": 0.0125, "mean_absolute_difference_as_percent_of_the_mean_size": 0.5, "mean_absolute_difference_in_changes_between_members_as_percent_of_their_mean_size": 10.8}, "B2GP-PLYP-D3(BJ) against ωB97M-V": {"on_each_member's_sign": {"agree": 16, "disagree": 0}, "on_each_pair's_order": {"agree": 113, "disagree": 0, "too_close_to_tell": 7}, "mean_difference": -0.0419, "mean_absolute_difference_as_percent_of_the_mean_size": 0.3, "mean_absolute_difference_in_changes_between_members_as_percent_of_their_mean_size": 3.9}, "CCSD(T) against ωB97M-V": {"on_each_member's_sign": {"agree": 14, "disagree": 0}, "on_each_pair's_order": {"agree": 83, "disagree": 0, "too_close_to_tell": 8}, "mean_difference": 0.0707, "mean_absolute_difference_as_percent_of_the_mean_size": 0.6, "mean_absolute_difference_in_changes_between_members_as_percent_of_their_mean_size": 7.4}}}, {"quantity": "the threshold at 0 K of dissociative attachment, with the electron on what remains, in eV"}]}